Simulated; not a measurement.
{"formula": "CuPt2S4", "space_group": "P2/m", "property": "point defect", "of": {"defect": "As on S's site", "site": ["S", "2n", 0.2366, 0.5, 0.783]}, "method": {"name": "r²SCAN supercell at one k-point, searched from several starting structures in PBEsol, corrected for its size, and set against HSE06's band edges", "program": "VASP 6.6.1, with our DFT code for the band edges and the permittivity, and pydefect 0.10.1 for the correction", "known_error": "Twenty-four acceptors' levels were 0.26 eV from measured ones on average, and mostly too deep; formation energies were 0.5 eV off for Schottky and Frenkel pairs, nearly all in halides, and a like calculation of neutral oxygen vacancies was 0.8 eV off."}, "notes": ["This method can miss carriers that trap themselves on low-spin Co in its oxides, so it may miss one on Pt here, and a shallow level may in truth be deep.", "Only the nearest neighbours are listed, so longer bonds may be left out.", "The remaining notes are on the crystal's structure and ground state.", "r²SCAN puts Cu's and Ag's filled d levels too high, so such a compound's gap is typically 0.6 to 1.1 eV too narrow, and can close."], "caution": "Some of these results are doubtful; see the notes after them.", "structure": {"cell": {"a": 6.23, "b": 6.931, "c": 6.417, "beta": 115.22}, "sites": [["Cu", "2m", 0.1612, 0, 0.3577], ["Pt", "1b", 0, 0.5, 0], ["Pt", "1h", 0.5, 0.5, 0.5], ["Pt", "2j", 0.5, 0.2484, 0], ["S", "2m", 0.2468, 0, 0.755], ["S", "2n", 0.2366, 0.5, 0.783], ["S", "4o", 0.2834, 0.2676, 0.2308]], "relaxed_in": "r²SCAN", "starting_structure": "a calculated one from the Materials Project"}, "values": {"host_band_gap_eV": 0.9, "stable_charges": [0, -1], "transition_levels": [{"charges": "0/-1", "above_valence_band_eV": 0.03, "below_conduction_band_eV": 0.87, "kind": "shallow acceptor"}], "formation_energy_with_fermi_level_at_valence_band_top_eV": {"0": 1.53, "-1": 1.56}, "formation_energy_with_fermi_level_in_mid_gap_eV": 1.11, "growth_for_these_energies": {"favours_the_defect": "most", "chemical_potentials_from_elements_at_0_K_eV": {"As": -0.67, "S": -0.26}, "in_equilibrium_with": ["solid PtS from the Materials Project", "solid CuPtAsS₂ from the Materials Project"]}}, "ground_state": {"method": "r²SCAN", "program": "our DFT code", "energy_above_hull_meV_per_atom": 0, "magnetic_order": "none"}, "notes_on_the_results": {"notes": ["Charges from +1 to −1 were calculated, in a supercell of 56 atoms whose images lie 9.7 Å apart. There, at one mean-value k-point, away from Γ, VASP relaxed ten defect structures with PBEsol, and then, with r²SCAN, the best at each charge that the defect held. A relaxation stops, often at its first step in the second functional, once it is predicted to gain under 4 meV more in the first or 8 meV in the second, and that gain is counted. One that runs out of steps may have up to 50 meV left. The size correction (after Kumagai and Oba) uses a static permittivity of 14 to 25 by axis. Of three sites it is on the one that is lowest at a charge of −1, by 0.23 and 0.54 eV in PBEsol. Its other charges were started only there, and on another site its levels may differ.", "Aligned by the mean electrostatic potential, HSE06's valence-band top lies 0.53 eV below r²SCAN's, and its conduction-band bottom 0.11 eV above r²SCAN's, whose gap is 0.26 eV with the supercell's settings. These values leave out spin–orbit coupling, which widens the ground state's gap by 0.07 eV. Unless it is said below, a deep level stays put while those edges move, so its depth changes by that edge's shift.", "The level (0/−1) is shallow: no deeper state of its hole was found by a search that began in PBEsol, and a hydrogen-like model with a calculated band mass of 0.73 free-electron masses binds it by roughly 0.033 eV.", "At a charge of −1, it has 4 Pt at 2.46 to 2.77 Å, where S had 4 Pt at 2.39 to 2.92 Å.", "With the Fermi level at the valence-band top, the formation energy is 1.92 eV at a charge of +1. By these runs that charge is never stable, and in a larger cell the defect may not keep it."]}, "run_times": {"this_property": ["Our DFT code, r²SCAN single point (14 atoms, 40 k-points): 9 s on 4 vCPUs (AMD EPYC).", "Our DFT code, HSE06 single point with band energies (14 atoms, 72 k-points, bands at 6 k-points): 4.0 min on 16 vCPUs (AMD EPYC).", "Our DFT code, HSE06 single point (14 atoms, 72 k-points): 3.0 min on 16 vCPUs (AMD EPYC).", "Our DFT code, r²SCAN single point with band energies (14 atoms, 90 k-points, bands at 4 k-points): 18 s on 4 vCPUs (AMD EPYC).", "Our DFT code, r²SCAN DFPT Γ-point phonons, permittivity and Born charges with their ground state (14 atoms, 168 k-points, further k-points of its own for the field's response): 4.8 min on 16 vCPUs (AMD EPYC).", "pydefect, finite-size charge corrections, 10 runs: 2 to 3 s each on 4 vCPUs, summing to 22 s.", "Its runs, timed or not, include those on the perfect crystal, and any on an element, but not those behind its hull of competing phases."]}}